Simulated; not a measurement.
{"formula": "Se2S", "space_group": "P2_1", "property": "electronic permittivity and Born charges", "method": {"name": "HSE06 perturbation theory, with the ions held, on the structure from r²SCAN+rVV10", "program": "dft", "known_error": "In our tests of HSE06 on 19 crystals without moments, the electronic permittivity was typically 2% from the measured one, and at worst 35% too low."}, "notes": ["Those differ slightly, which adds to the error of any difference between the runs, and can by itself fail a check.", "The indices and the reflectance, at normal incidence, hold well below the gap and above the vibrations, and the polarisability is by Clausius and Mossotti's relation. A single permittivity is a mean over directions, and the single index and the reflectance follow from the mean electronic permittivity. The principal indices are listed lowest first, and the birefringence is their spread.", "Tensors have x along a and y in the plane of a and b, and a Born tensor is that of the atom at its site's listed position, with a row for each direction of the field. An element's sites are numbered in the structure's order.", "The structure's stability wasn't tested in HSE06.", "The remaining notes are on the crystal's structure and ground state.", "The gap in r²SCAN+rVV10 is typically 20 to 30% too narrow, by our tests."], "caution": "Some of these results are doubtful; see the notes after them.", "structure": {"cell": {"a": 4.089, "b": 8.247, "c": 4.764, "beta": 89.32}, "sites": [["Se", "2a", -0.0172, 0, 0.4269], ["Se", "2a", 0.3748, 0.6044, 0.2187], ["S", "2a", -0.0367, 0.197, 0.1092]], "relaxed_in": "r²SCAN+rVV10", "starting_structure": "a calculated one from the Alexandria database"}, "values": {"electronic_permittivity": 6.83, "refractive_index": 2.61, "principal_refractive_indices": [2.158, 2.464, 3.124], "birefringence": 0.966, "reflectance_below_the_gap": 0.199, "electronic_polarisability_Å3_per_formula_unit": 12.7, "electronic_permittivity_tensor": [[6.09, 0, 0.25], [0, 4.66, 0], [0.25, 0, 9.75]], "born_charges_e": [{"site": "Se1", "mean": -0.07, "tensor": [[-0.66, 0.1, -0.15], [-0.09, 0.41, -0.45], [-0.09, -0.73, 0.04]]}, {"site": "Se2", "mean": 0.76, "tensor": [[1.6, -0.04, 0.17], [-0.08, -0.19, -0.47], [0.29, -0.79, 0.86]]}, {"site": "S", "mean": -0.69, "tensor": [[-0.95, -0.24, -0.02], [-0.1, -0.22, -0.37], [-0.2, -0.34, -0.9]]}]}, "ground_state": {"method": "r²SCAN+rVV10", "program": "dft", "energy_above_hull_meV_per_atom": 41, "magnetic_order": "none"}, "notes_on_the_results": {"notes": ["The field's k-mesh was a little too coarse. So HSE06's response is corrected by two thirds of the change that r²SCAN shows from that mesh to a converged one, since HSE06's electronic permittivity changed by about that share in our tests. Uncorrected, the mean electronic permittivity is 6.74.", "The remaining notes are on the crystal's structure and ground state.", "Another structure of this formula, one built by analogy with a form of TeSe₂, in space group C2, lies 6 meV per atom below the crystal."]}, "run_times": {"this_property": ["HSE06 single point (6 atoms, 36 k-points): 14 s on 16 vCPUs (AMD EPYC).", "HSE06 DFPT permittivity and Born charges with their ground state (6 atoms, 36 k-points): 12 min on 16 vCPUs (AMD EPYC).", "HSE06 DFPT permittivity and Born charges with their ground state (6 atoms, 108 k-points): 16 min on 32 vCPUs (AMD EPYC).", "r²SCAN DFPT permittivity and Born charges with their ground state (6 atoms, 36 k-points): 96 s on 4 vCPUs (AMD EPYC).", "r²SCAN DFPT permittivity and Born charges with their ground state (6 atoms, 108 k-points): 58 s on 16 vCPUs (AMD EPYC).", "r²SCAN DFPT permittivity and Born charges with their ground state (6 atoms, 108 k-points, further k-points of its own for the field's response): 41 s on 16 vCPUs (AMD EPYC).", "Together these used 12 vCPU-hours."]}}